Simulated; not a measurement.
{"formula": "YPt8P2", "space_group": "C2/m", "property": "relaxed structure and formation energy", "method": {"name": "r²SCAN", "program": "our DFT code", "known_error": "On alloys and other crystals with few anions or none in our tests, it missed measured formation enthalpies by 0.05 eV per atom and volumes by 1.5% on average. Its competing phases and elements may have used any of our builds. Put on one zero, their energies agreed within 0.13 meV per atom in nine of ten, but about one magnetic run in fifty ended in another state."}, "notes": ["A learned potential took the relaxation's first steps, and DFT finished it. No distortion of lower symmetry was looked for, except any that an order of spins or orbitals brings, so the crystal may be unstable against one.", "The values with spin–orbit coupling rest on a further run, with no atom moved. All the others leave it out. In our tests on six compounds, our DFT code and VASP differed by 0.01 eV per atom on average in the coupling's effect on the formation energy.", "The hull is built from a list of measured and predicted phases of these elements, in the same method. Most of those were relaxed by a learned potential and then loosely by DFT, which in a few left the potential's cell as it was.", "In our tests the cohesive energies of 22 transition metals missed by 0.4 eV per atom on average, and a compound carries its elements' errors in proportion.", "The states at the Fermi level are averaged over about 0.1 eV.", "A label such as Pt1 counts that element's sites, in the structure's order.", "The formation energy is relative to hcp Y (ferromagnetic in r²SCAN, unlike the real metal; the moments lower that metal by about 40 meV per Y atom), fcc Pt and black P (measured enthalpies usually start from red P or else from white P, which lies higher).", "Our list of phases has no other structure of this formula, so none was compared."], "structure": {"cell": {"a": 11.89, "b": 4.018, "c": 9.367, "beta": 127.16}, "sites": [["Y", "2a", 0, 0, 0], ["Pt", "4i", 0.0233, 0, 0.3687], ["Pt", "4i", 0.2802, 0, 0.916], ["Pt", "4i", 0.3222, 0, 0.6534], ["Pt", "4i", 0.3338, 0, 0.3473], ["P", "4i", 0.4422, 0, 0.2097]], "relaxed_in": "r²SCAN", "before_relaxation": {"source": "a calculated one, made by putting other elements into a structure from the Materials Project or the Crystallography Open Database and relaxing it with the learned potential PET-OMat", "space_group": "C2/m", "cell": {"a": 11.977, "b": 4.042, "c": 9.416, "beta": 127.31}, "sites": [["Y", "2a", 0, 0, 0], ["Pt", "4i", 0.0237, 0, 0.3691], ["Pt", "4i", 0.2776, 0, 0.9142], ["Pt", "4i", 0.3224, 0, 0.6551], ["Pt", "4i", 0.3354, 0, 0.3497], ["P", "4i", 0.4414, 0, 0.2089]]}}, "values": {"formation_energy_eV_per_atom": -0.711, "energy_above_hull_meV_per_atom": 0, "cohesive_energy_eV_per_atom": 5.83, "band_gap_eV": 0.0, "states_at_fermi_level_per_eV_per_atom": 0.4, "unenhanced_sommerfeld_coefficient_mJ_per_K2_per_mol_of_atoms": 0.95, "density_g_per_cm3": 15.94, "volume_Å3_per_atom": 16.21, "magnetic_order": "none", "formation_energy_with_spin_orbit_eV_per_atom": -0.673, "band_gap_with_spin_orbit_eV": 0.0, "states_at_fermi_level_with_spin_orbit_per_eV_per_atom": 0.42, "dimensions_of_bonding": 3, "is_polar": false, "nearest_neighbours_Å": {"Pt–P": 2.21, "Y–Pt": 3.0}, "neighbours": {"Y": "12 Pt (4 at 3.00, 6 at 3.28 and 2 at 3.29 Å) and 4 P at 3.16 Å", "Pt1": "2 P at 2.33 Å (119° apart), 9 Pt at 2.81 to 2.93 Å and 1 Y at 3.29 Å", "Pt2": "3 P (1 at 2.21 and 2 at 2.94 Å), 6 Pt at 2.79 to 2.92 Å and 2 Y at 3.00 Å", "Pt3": "1 P at 2.27 Å, 9 Pt at 2.73 to 3.05 Å and 2 Y at 3.28 Å", "Pt4": "1 P at 2.31 Å, 10 Pt at 2.73 to 3.19 Å and 1 Y at 3.28 Å", "P": "7 Pt (5 at 2.21 to 2.33 and 2 at 2.94 Å) and 2 Y at 3.16 Å"}, "lowest_mixture_of_other_formulas": [{"formula": "YPt5P", "space_group": "P4/mmm", "share_of_atoms": 0.636, "formation_energy_eV_per_atom": -0.867, "structure_is_from": "our own calculations"}, {"formula": "Pt5P2", "space_group": "C2/c", "share_of_atoms": 0.318, "formation_energy_eV_per_atom": -0.445, "structure_is_from": "the Materials Project"}, {"formula": "Pt", "share_of_atoms": 0.045}], "energy_above_that_mixture_meV_per_atom": -18}, "notes_on_the_results": {"notes": ["Through its 4 P, Y shares edges with 2 Y and 4 Pt, and corners with 20 Pt. Through its 2 P, Pt1 shares edges with 1 Y and 1 Pt, and corners with 2 Y and 10 Pt (Pt–P–Pt 75 to 140°). Through its 3 P, Pt2 shares edges with 1 Y and 3 Pt, and corners with 4 Y and 12 Pt (Pt–P–Pt 63 to 140°). Through their 1 P, Pt3 and Pt4 each share corners with 2 Y and 6 Pt (Pt–P–Pt 63 to 137°).", "The relaxed crystal is itself among the listed phases, one built by analogy with a form of DyPt₈P₂.", "No lower state came from starting with parallel spins."]}, "run_times": {"relaxation_and_ground_state": ["The learned potential PET-MAD, first guess at the structure, which DFT may not use (11 atoms): 12 s on 4 vCPUs (AMD EPYC).", "Our DFT code, r²SCAN single point, 2 runs (11 atoms): 13 s (180 k-points, light settings) and 14 s (48 k-points, spin-polarised) on 4 vCPUs (AMD EPYC).", "Our DFT code, r²SCAN single point, 3 runs (11 atoms): from 8 s (180 k-points, spin-polarised, light settings) to 13 s (540 k-points) on 16 vCPUs (AMD EPYC), summing to 31 s.", "Our DFT code, r²SCAN relaxation, 2 runs (11 atoms): 17 s (225 k-points, 7 steps) and 21 s (540 k-points, 5 steps) on 16 vCPUs (AMD EPYC).", "Our DFT code, r²SCAN single point with band energies (11 atoms, 288 k-points, bands at 347 k-points): 21 s on 16 vCPUs (AMD EPYC).", "Our DFT code, r²SCAN single point with density of states (11 atoms, 108 k-points, 864-point k-mesh for the density of states): 13 s on 16 vCPUs (AMD EPYC).", "Our DFT code, r²SCAN+SOC single point with density of states (11 atoms, 108 k-points, 864-point k-mesh for the density of states): 37 s on 16 vCPUs (AMD EPYC).", "Together these used 40 vCPU-minutes."]}}